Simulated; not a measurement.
{"material": "amorphous In₄₁Sn₃₅Ga₂₄ oxide", "family": "amorphous oxide semiconductors", "design": {"base": "In", "second": "Ga", "second_percent": 24, "third": "Sn", "third_percent": 35, "fourth": null, "fourth_percent": 0}, "nominal_atomic_percent": {"Ga": 8.97, "In": 15.33, "O": 62.62, "Sn": 13.08}, "method": "One cell of this glass, which learned potentials quenched from the melt and DFT then relaxed. One cell's values scatter about the glass's. Springs kept the hot anions from pairing. So fast a quench leaves more disorder than a real glass has, and the composition may really crystallise or unmix. VASP then calculated the cells in r²SCAN+rVV10 at one k-point, without spin. A cell counts as relaxed if no force is over 0.15 eV/Å. A learned potential proposes how the ions follow a strain or a field, and directions in which it slides are pinned. That can leave one cell's modulus a fifth too high. The moduli are Voigt's averages, an upper bound. Neighbours are counted within 1.32 times the cation's usual distance to its three nearest anions, and their means are over the cations. The mean bond length averages each kind of bond's median. The formation energy is from the elements' crystals and molecules, whose runs had their own cutoff and k-meshes, with no correction. The electrons' responses are plain r²SCAN's. ε∞ is from our DFT code, by perturbation theory on a 3×3×3 mesh, with the cells as VASP had relaxed them. The ions' part of κ is VASP's, with Born charges from a finite field at one k-point. The spectrum is VASP's, of independent electrons on a 3×3×3 mesh, with the empty bands raised by HSE06's shift. Tauc's line is fitted where α is 30,000 to 200,000 per cm, and no gap is given where it ends well below the cells' lowest transitions. The index is at 633 nm, from our DFT code's ε∞, with that spectrum's dispersion.", "check_against_measurements": {"summary": "Against measurements on dense films and bulk glasses of oxides and oxynitrides, this method's mean error, and its root-mean-square error in a change, were: density 1% low and 5% (45 cases); Young's modulus 18% low and 21% (29 cases); index 1% high and 3% (34 cases); dielectric constant κ 3% low and 37% (76 cases); Tauc gap 13% low and 23% (31 cases, and 1 with no value). Over amorphous materials of all sorts, they were 1% high and 2% for 50 bond lengths, and 1% high and 13% for 53 coordination numbers. No formation energy or thermal conductivity was compared. Those cases had ε∞ from VASP's finite field at one k-point, so the index and κ with our DFT code's ε∞ haven't been compared with measurements.", "properties": {"density": {"bar": "met", "least_change_taken_as_resolved": "12%"}, "Young's modulus": {"bar": "missed, with an error in a change of 21% (23% among films), against a bar of 11% and 64% for predicting no change", "least_change_taken_as_resolved": "26%"}, "refractive index": {"bar": "missed, with an error in a change of 4.1% among films, against a bar of 3.5% and 19% for predicting no change", "least_change_taken_as_resolved": "7%"}, "dielectric constant κ": {"bar": "missed, with an error in a change of 37% (45% among films), against a bar of 15% and 90% for predicting no change", "least_change_taken_as_resolved": "57%"}, "mean bond length": {"bar": "missed, with an error in a change of 2.7% among films, against a bar of 2% and 22% for predicting no change", "least_change_taken_as_resolved": "4%"}, "mean coordination number": {"bar": "missed, with an error in a change of 13% (15% among films), against a bar of 10% and 69% for predicting no change", "least_change_taken_as_resolved": "17%"}}}, "atoms_in_the_cell": {"Ga": 9, "In": 15, "O": 62, "Sn": 13}, "density_g_per_cm3": 6.387, "youngs_modulus_gpa": 126.597, "mean_coordination": 5.514, "mean_bond_length_angstrom": 2.062, "formation_energy_ev_per_atom": -1.823, "static_dielectric_constant": 14.618, "refractive_index": 2.105, "bulk_modulus_gpa": 125.444, "shear_modulus_gpa": 47.528, "electronic_dielectric_constant": 4.209, "hse06_gap_between_levels_at_gamma_ev": 2.439, "failures": [], "structure_from_the_learned_potential": {"cubic_cell_side_angstrom": 10.838, "positions_angstrom": {"Ga": [[1.427, 1.819, 8.415], [0.066, 4.06, 9.678], [0.279, 9.192, 8.163], [6.191, 5.915, 0.166], [10.694, 6.981, 6.053], [2.891, 2.163, 1.277], [3.83, 0.47, 9.118], [10.57, 6.198, 0.807], [6.954, 9.814, 3.257]], "In": [[8.73, 6.581, 8.806], [0.029, 0.886, 2.546], [1.355, 10.104, 0.169], [1.038, 4.451, 3.424], [0.784, 8.045, 3.36], [5.29, 6.501, 7.331], [6.274, 9.313, 8.832], [0.349, 10.731, 5.7], [8.365, 6.33, 3.442], [4.594, 8.594, 0.85], [6.244, 1.299, 10.541], [2.49, 5.385, 6.188], [3.058, 5.675, 1.149], [8.106, 8.275, 6.053], [5.745, 1.995, 3.194]], "O": [[8.981, 6.4, 5.575], [5.15, 9.318, 2.95], [9.827, 7.931, 7.583], [10.64, 2.205, 9.227], [6.494, 6.055, 4.278], [8.102, 1.77, 7.828], [10.078, 10.316, 10.478], [7.445, 10.036, 6.884], [0.016, 9.609, 1.951], [5.293, 8.321, 5.788], [9.476, 7.398, 10.561], [0.977, 5.716, 10.202], [1.046, 6.171, 4.747], [2.029, 0.244, 9.229], [3.308, 7.236, 10.649], [1.221, 6.319, 2.06], [8.21, 2.526, 10.274], [9.706, 7.332, 2.205], [0.316, 2.54, 3.851], [2.792, 9.444, 1.571], [1.15, 8.509, 9.586], [5.054, 2.722, 5.106], [3.9, 1.973, 10.549], [2.416, 3.692, 5.084], [10.553, 8.65, 5.075], [3.61, 2.062, 7.849], [1.363, 1.218, 1.026], [7.201, 3.537, 3.456], [9.434, 0.836, 4.911], [4.519, 6.772, 2.227], [9.656, 4.651, 3.313], [6.529, 4.769, 7.088], [6.758, 0.517, 4.262], [3.878, 1.256, 2.61], [1.146, 6.373, 7.381], [5.854, 2.802, 9.021], [10.216, 10.714, 7.711], [6.175, 7.757, 10.634], [4.938, 10.366, 10.37], [7.666, 8.368, 4.025], [7.196, 5.326, 9.572], [7.427, 5.415, 1.474], [1.384, 10.744, 3.864], [1.634, 9.429, 6.839], [3.672, 7.788, 7.862], [7.032, 7.579, 7.871], [9.493, 4.627, 8.448], [7.958, 2.978, 5.719], [6.37, 2.488, 1.311], [1.895, 3.467, 9.216], [4.369, 5.804, 5.456], [9.037, 1.969, 2.242], [7.523, 10.683, 9.74], [2.979, 8.443, 4.366], [9.987, 4.415, 0.523], [2.5, 3.83, 1.945], [3.65, 5.252, 8.137], [7.678, 9.997, 1.606], [4.699, 10.337, 7.787], [1.382, 1.553, 6.572], [4.64, 4.816, 10.831], [3.741, 0.164, 5.249]], "Sn": [[3.276, 10.281, 3.351], [4.853, 7.33, 4.093], [3.222, 2.046, 5.846], [3.593, 9.272, 6.455], [7.761, 0.913, 6.035], [4.003, 3.608, 9.277], [6.331, 4.287, 5.183], [9.213, 0.816, 9.242], [2.235, 6.881, 9.039], [7.635, 3.646, 8.519], [9.176, 2.851, 4.098], [8.2, 3.556, 1.235], [9.192, 8.975, 0.941]]}}, "structure_relaxed_by_dft": {"cubic_cell_side_angstrom": 10.83, "positions_angstrom": {"Ga": [[1.419, 1.812, 8.404], [0.075, 4.06, 9.667], [0.272, 9.18, 8.157], [6.192, 5.917, 0.179], [10.673, 6.971, 6.049], [2.877, 2.163, 1.275], [3.826, 0.468, 9.11], [10.559, 6.2, 0.809], [6.95, 9.817, 3.252]], "In": [[8.721, 6.572, 8.796], [0.018, 0.877, 2.557], [1.347, 10.094, 0.17], [1.034, 4.45, 3.418], [0.771, 8.042, 3.353], [5.283, 6.482, 7.334], [6.275, 9.304, 8.818], [0.341, 10.713, 5.696], [8.36, 6.324, 3.436], [4.599, 8.598, 0.849], [6.247, 1.288, 10.546], [2.48, 5.387, 6.181], [3.056, 5.679, 1.144], [8.067, 8.255, 6.048], [5.733, 2.006, 3.19]], "O": [[8.952, 6.376, 5.574], [5.145, 9.322, 2.943], [9.799, 7.93, 7.575], [10.625, 2.203, 9.219], [6.487, 6.054, 4.274], [8.086, 1.765, 7.82], [10.067, 10.3, 10.457], [7.439, 10.029, 6.877], [10.829, 9.602, 1.947], [5.318, 8.316, 5.778], [9.466, 7.401, 10.538], [0.986, 5.718, 10.2], [1.042, 6.169, 4.742], [2.019, 0.235, 9.223], [3.336, 7.236, 10.626], [1.23, 6.328, 2.061], [8.209, 2.515, 10.267], [9.69, 7.331, 2.194], [0.325, 2.534, 3.859], [2.788, 9.433, 1.571], [1.152, 8.498, 9.587], [5.057, 2.722, 5.116], [3.9, 1.964, 10.543], [2.428, 3.691, 5.067], [10.537, 8.64, 5.062], [3.619, 2.058, 7.837], [1.346, 1.214, 1.029], [7.196, 3.541, 3.463], [9.418, 0.83, 4.897], [4.528, 6.767, 2.217], [9.661, 4.657, 3.316], [6.519, 4.752, 7.091], [6.741, 0.527, 4.267], [3.867, 1.26, 2.616], [1.129, 6.359, 7.384], [5.857, 2.79, 9.021], [10.205, 10.714, 7.699], [6.209, 7.766, 10.651], [4.938, 10.351, 10.369], [7.676, 8.366, 4.01], [7.201, 5.31, 9.576], [7.431, 5.411, 1.49], [1.378, 10.717, 3.86], [1.634, 9.42, 6.833], [3.659, 7.766, 7.828], [7.014, 7.563, 7.872], [9.492, 4.621, 8.427], [7.975, 2.988, 5.724], [6.358, 2.503, 1.31], [1.903, 3.46, 9.224], [4.361, 5.8, 5.449], [9.035, 1.985, 2.244], [7.524, 10.657, 9.733], [2.992, 8.43, 4.375], [9.978, 4.41, 0.524], [2.486, 3.837, 1.937], [3.649, 5.241, 8.136], [7.669, 10.035, 1.593], [4.694, 10.313, 7.778], [1.38, 1.551, 6.556], [4.642, 4.807, 0.0], [3.734, 0.164, 5.246]], "Sn": [[3.273, 10.271, 3.348], [4.854, 7.323, 4.09], [3.222, 2.046, 5.84], [3.594, 9.257, 6.437], [7.757, 0.916, 6.028], [4.009, 3.6, 9.274], [6.335, 4.287, 5.182], [9.203, 0.815, 9.232], [2.234, 6.876, 9.031], [7.635, 3.64, 8.51], [9.178, 2.859, 4.1], [8.196, 3.554, 1.226], [9.164, 8.973, 0.929]]}}, "run_times": ["r²SCAN response to a field in our DFT code, 4 runs (99 atoms): 26 to 31 s each on one H100."]}